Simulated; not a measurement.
{"formula": "Ba2CaIn2As4", "space_group": "C2/m", "property": "band gap", "method": {"name": "HSE06, without phonons or spin–orbit coupling, but for the values that name the coupling", "program": "dft"}, "notes": ["HSE06's band edges were sought on its k-mesh, at points where the ground state's bands lie at or near their edges, and where its own levels pointed to a narrower gap. So a place that symmetry doesn't fix is usually taken from those bands, and is only rough.", "Coordinates of k are in the reciprocal axes of the conventional cell."], "structure": {"cell": {"a": 16.334, "b": 4.285, "c": 7.789, "beta": 108.65}, "sites": [["Ba", "4i", 0.1224, 0, 0.5502], ["Ca", "2a", 0, 0, 0], ["In", "4i", 0.3339, 0, 0.0109], ["As", "4i", 0.2136, 0, 0.2073], ["As", "4i", 0.4827, 0, 0.2579]], "relaxed_in": "r²SCAN+rVV10", "starting_structure": "a calculated one from the Alexandria database"}, "values": {"band_gap_eV": 0.77, "gap_type": "indirect", "valence_top_at": "near k = (0.93, 0.09, 0)", "conduction_bottom_at": "zone-boundary point k = (1, 0, −0.5)", "least_direct_gap_eV": 0.9, "least_direct_gap_at": "zone-boundary point k = (1, 0, 0)", "band_gap_with_spin_orbit_eV": 0.77}, "ground_state": {"method": "r²SCAN+rVV10", "program": "dft", "energy_above_hull_meV_per_atom": 8, "band_gap_eV": 0.47, "magnetic_order": "none"}, "notes_on_the_results": {"notes": ["Spin–orbit coupling doesn't change the gap in r²SCAN on this structure, and so is taken not to change HSE06's."], "on_the_method": {"known_error": "In our tests on 27 semiconductors to which it gave under 1 eV, HSE06 missed the measured gap by 0.2 eV on average."}}, "run_times": {"this_property": ["HSE06 single point with band energies (9 atoms, 80 k-points, bands at 6 k-points): 45 s on 16 vCPUs (AMD EPYC).", "r²SCAN single point, 2 runs (9 atoms): 9 s (36 k-points) and 17 s (160 k-points) on 4 vCPUs (AMD EPYC).", "r²SCAN single point with band energies (9 atoms, 96 k-points, bands at 178 k-points): 16 s on 16 vCPUs (AMD EPYC).", "r²SCAN single point with band energies (9 atoms, 96 k-points, bands at 40 k-points): 16 s on 4 vCPUs (AMD EPYC).", "r²SCAN+SOC single point with band energies (9 atoms, 64 k-points, with a search for the band edges over many further k-points): 37 s on 16 vCPUs (AMD EPYC).", "Together these used 29 vCPU-minutes.", "Of these, the runs added for a study of the band edges with spin–orbit coupling (methods run: r²SCAN, r²SCAN+SOC) used 17 vCPU-minutes.", "A calculation may also rest on runs that weren't added for it."]}}